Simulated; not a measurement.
{"formula": "CsPb2VBr8", "space_group": "P-1", "property": "effective masses", "method": {"name": "r²SCAN+U+rVV10 without spin–orbit coupling or phonons, as the bare bands' conductivity masses, averaged over each edge's carriers at 300 K", "program": "The DFT code and BoltzTraP2 26.3.1"}, "notes": ["A carrier's mass is the harmonic mean over directions.", "The distance to the next band is the least at one k-point, among the states within 0.1 eV of the edge.", "Spin–orbit coupling on its heavy atoms can change the masses markedly.", "The moments are held in their order, which a real crystal may have lost at 300 K. Another order, even of nearly the same energy, can halve or double a heavy mass.", "Values are capped at 50 mₑ. A heavier mass is only rough, and the interpolation's noise can make it far too light.", "These masses can depend strongly on the U, and with the same U two codes differed by a quarter in one of our tests. Real carriers in such a crystal may hop as small polarons, which are left out.", "The remaining notes are on the crystal's structure and ground state.", "In our tests on five chlorides and bromides, the gap in r²SCAN with a U was up to 1.5 eV too narrow.", "r²SCAN+U+rVV10 can choose the wrong magnetic order, or give one to a crystal that really has none."], "caution": "Some of these results are doubtful; see the notes after them.", "structure": {"cell": {"a": 7.072, "b": 6.951, "c": 8.53, "alpha": 71.8, "beta": 91.42, "gamma": 92.22}, "sites": [["Cs", "1a", 0, 0, 0], ["Pb", "2i", 0.4537, 0.4789, 0.2621], ["V", "1g", 0, 0.5, 0.5], ["Br", "2i", 0.0376, 0.4334, 0.219], ["Br", "2i", 0.2541, 0.7783, 0.4187], ["Br", "2i", 0.2462, 0.2391, 0.6215], ["Br", "2i", 0.4769, 0.7835, 0.9409]], "relaxed_in": "r²SCAN+U+rVV10 (U = 1 eV on V)", "starting_structure": "a calculated one from the Alexandria database"}, "values": {"electron_mass_mₑ": 30, "electron_masses_by_direction_mₑ": {"at 3° from [01−1]": 20, "at 2° from the normal to the bc plane": 26, "at 11° from [011]": "over 50"}, "electron_density_of_states_mass_mₑ": 9.4, "effective_density_of_conduction_states_at_300_K_per_cm3": 7.2e+20, "distance_to_the_next_conduction_band_of_its_spin_eV": 1.01, "hole_mass_mₑ": 4.7, "hole_masses_by_direction_mₑ": {"at 6° from b": 2.2, "at 7° from the normal to the ab plane": 6.9, "at 2° from the normal to the bc plane": 20}, "hole_density_of_states_mass_mₑ": 5.0, "effective_density_of_valence_states_at_300_K_per_cm3": 2.8e+20, "distance_to_the_next_valence_band_of_its_spin_eV": 0.06}, "ground_state": {"method": "r²SCAN+U+rVV10", "program": "dft", "energy_above_hull_meV_per_atom": 26, "magnetic_order": "antiferromagnetic", "kind_of_order_is_decided_in_this_method": false}, "notes_on_the_results": {"notes": ["Electrons: 20.2 mₑ at 3° from [01−1], 25.9 at 2° from the normal to the bc plane and 78 at 11° from [011], with a harmonic mean of 29.7. Their density-of-states mass, with all bands and valleys, is 9.40 mₑ. At the edge's own wavevector, the next band of its spin lies 1.19 eV higher. Among the states within 0.1 eV of the edge, that vertical distance falls to about 1.01 eV.", "The gap of these bands, 1.42 eV, is well under HSE06's, 2.47, but HSE06 can overstate the gaps of such compounds, so either may be the nearer.", "The magnetic cell is twice as large as the crystal's primitive cell. That folds the bands, so the next band can be the same one, brought from another wavevector.", "The remaining notes are on the crystal's structure and ground state.", "The magnetic order is undecided, since the lowest states are too close to rank with confidence.", "The gap depends on the order: in r²SCAN+U+rVV10 and on the same k-points, another state, with a net moment of 2.0 μB per formula unit, has a gap that is 0.17 eV narrower."], "on_the_method": {"known_error": "We have no test on magnets or on bands as narrow as its electrons' and holes', whose masses depend strongly on the functional and the U, and whose real carriers often hop as small polarons."}}, "run_times": {"this_property": ["r²SCAN+U+rVV10 single point with band energies, 6 runs (24 atoms, 48 k-points, spin-polarised): from 52 s (bands at 1 k-point) to 6.6 min (bands at 320 k-points) on 16 vCPUs (Intel Xeon), summing to 23 min.", "BoltzTraP2, band interpolation and Boltzmann transport (24 atoms, 12 bands, 483 irreducible k-points): 6 s on 4 vCPUs (AMD EPYC).", "Together these used 6.1 vCPU-hours."]}}